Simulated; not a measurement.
{"series": "H, at the dangling bond that H106 leaves in a stack of SiO₂ on relaxed Si₀.₇₅Ge₀.₂₅(001), and in stacks of the same bonding, by the channel's share of Ge", "what_changes": "the channel's share of Ge", "about": "These values are gathered from the members' own records, and the series may have further members that aren't given here. A pair of members is compared in the methods that have both. The methods disagree on it if two put it in opposite orders, each by more than any stated margin, and it's otherwise too close to tell if one is within that margin. Signs are counted likewise. A percentage is null where the mean size is within the margin. Agreement between methods doesn't show that they're right.", "quantities": [{"quantity": "the binding energy against the free atoms or radicals, in eV, with the Fermi level at mid-gap in the material that each member names", "methods_and_checks": [{"for": ["25%: a dangling bond on Ge, backed by two Si and one Ge, with Si₀.₇₅Ge₀.₂₅"], "about": "Plane-wave PAW DFT, with waves that fade out about a cutoff of 510 eV and end at 561, the one k-point (¼, ¼, ¼) and 0.01 eV of Gaussian smearing. The meta-GGA r²SCAN and the screened hybrid HSE06 each relaxed all the atoms, at a fixed lattice. The learned potential PET-MAD proposed the forms. Each defect is in its lowest held charge, and a group such as OH is whole unless a note says otherwise. A layer's band edges are calculated apart, in the same functional on a k-mesh, and lined up by the potential at its inner atoms. They are the bulk material's, and lack a thin layer's confinement, though a monolayer's are those of the lone sheet. A crystal's have r²SCAN's shift from spin–orbit coupling, which nothing else has, and a glass's lie in the tails of its bands. Against 10 measured activation energies of H₂'s reaction with dangling bonds and of the H's loss, with zero-point terms, HSE06 was 0.35 eV off on average (16% of their size). That missed our marks, but beat predicting no change between like cases. The others' mean misses were: HISS 0.36 eV (17%), r²SCAN 0.39 eV (18%). At the Si and Ge of a channel, its barriers counted from H₂ in the gas were on average 0.33 eV too low (21%), and its energies to free an H atom 0.48 eV too high (18%). Some of the measured barriers count from H₂ dissolved in the oxide, which could move that first error by 0.1 eV (6%) either way. Those are all in Si, SiGe, SiC or SiO₂, and no other material's, passivant's or step's energy was checked. r²SCAN's anharmonic X–H stretches were on average 2.6% from 12 measured ones, some of them on free surfaces. That failed our check, as it did no better between like cases than predicting no change. Against 10 measured levels of dangling bonds at Si and SiC under SiO₂, HSE06 was 0.58 eV off on average (28% of the gap). That failed our check, as it did no better between like cases than predicting no change. On Si its +1/0 levels were on average 0.31 eV too low (28%), and its 0/−1 levels 0.13 eV too high (12%). On SiC those of a C adatom over a second-layer C, which may not be the measured centre, were 2.01 eV too high (62%). Against 46 measured levels of main-group defects in bulk crystals, placed in the middle of such stacks' channels, HSE06 gave a value for 43, and was 0.13 eV off on average (7% of the gap). That missed our marks, but beat predicting no change between like cases. Against 24 measured levels of transition metals placed likewise, HSE06 was 0.18 eV off on average (13% of the gap). That passed our check. Against 9 measured levels in insulators, which are less surely assigned, HSE06 gave a value for 7, and was 0.54 eV off on average (8% of the insulator's calculated gap), mostly too low. That missed our marks, but beat predicting no change between like cases. Against 36 measured valence offsets at insulators, HSE06 was 0.73 eV off on average (36% of their size), mostly too low. That missed our marks, but beat predicting no change between like cases. HSE06's isotropic hyperfine couplings were a median of 22% from 9 measured ones. That missed our marks, but beat predicting no change between like cases. On SiO₂ on relaxed Si₀.₇₅Ge₀.₂₅(001): The alloy's order has two planes of pure Si and two of half Ge in turn, which a trend with depth will follow."}, {"for": ["50%: a dangling bond on Ge, backed by two Si and one Ge, with Si₀.₅Ge₀.₅"], "about": "Plane-wave PAW DFT, with waves that fade out about a cutoff of 510 eV and end at 561, the one k-point (¼, ¼, ¼) and 0.01 eV of Gaussian smearing. The meta-GGA r²SCAN and the screened hybrid HSE06 each relaxed all the atoms, at a fixed lattice. The learned potential PET-MAD proposed the forms. Each defect is in its lowest held charge, and a group such as OH is whole unless a note says otherwise. A layer's band edges are calculated apart, in the same functional on a k-mesh, and lined up by the potential at its inner atoms. They are the bulk material's, and lack a thin layer's confinement, though a monolayer's are those of the lone sheet. A crystal's have r²SCAN's shift from spin–orbit coupling, which nothing else has, and a glass's lie in the tails of its bands. Against 10 measured activation energies of H₂'s reaction with dangling bonds and of the H's loss, with zero-point terms, HSE06 was 0.35 eV off on average (16% of their size). That missed our marks, but beat predicting no change between like cases. The others' mean misses were: HISS 0.36 eV (17%), r²SCAN 0.39 eV (18%). At the Si and Ge of a channel, its barriers counted from H₂ in the gas were on average 0.33 eV too low (21%), and its energies to free an H atom 0.48 eV too high (18%). Some of the measured barriers count from H₂ dissolved in the oxide, which could move that first error by 0.1 eV (6%) either way. Those are all in Si, SiGe, SiC or SiO₂, and no other material's, passivant's or step's energy was checked. r²SCAN's anharmonic X–H stretches were on average 2.6% from 12 measured ones, some of them on free surfaces. That failed our check, as it did no better between like cases than predicting no change. Against 10 measured levels of dangling bonds at Si and SiC under SiO₂, HSE06 was 0.58 eV off on average (28% of the gap). That failed our check, as it did no better between like cases than predicting no change. On Si its +1/0 levels were on average 0.31 eV too low (28%), and its 0/−1 levels 0.13 eV too high (12%). On SiC those of a C adatom over a second-layer C, which may not be the measured centre, were 2.01 eV too high (62%). Against 46 measured levels of main-group defects in bulk crystals, placed in the middle of such stacks' channels, HSE06 gave a value for 43, and was 0.13 eV off on average (7% of the gap). That missed our marks, but beat predicting no change between like cases. Against 24 measured levels of transition metals placed likewise, HSE06 was 0.18 eV off on average (13% of the gap). That passed our check. Against 9 measured levels in insulators, which are less surely assigned, HSE06 gave a value for 7, and was 0.54 eV off on average (8% of the insulator's calculated gap), mostly too low. That missed our marks, but beat predicting no change between like cases. Against 36 measured valence offsets at insulators, HSE06 was 0.73 eV off on average (36% of their size), mostly too low. That missed our marks, but beat predicting no change between like cases. HSE06's isotropic hyperfine couplings were a median of 22% from 9 measured ones. That missed our marks, but beat predicting no change between like cases. For SiO₂ on relaxed Si₀.₅Ge₀.₅(001), the HSE06 barrier for electrons from Si₀.₅Ge₀.₅ into amorphous SiO₂, as a mean over its interfaces, is 0.82 eV (27%) under one laboratory's measurement. "}, {"for": ["75%: a dangling bond on Ge, backed by two Si and one Ge, with Si₀.₂₅Ge₀.₇₅"], "about": "Plane-wave PAW DFT, with waves that fade out about a cutoff of 510 eV and end at 561, the one k-point (¼, ¼, ¼) and 0.01 eV of Gaussian smearing. The meta-GGA r²SCAN and the screened hybrid HSE06 each relaxed all the atoms, at a fixed lattice. The learned potential PET-MAD proposed the forms. Each defect is in its lowest held charge, and a group such as OH is whole unless a note says otherwise. A layer's band edges are calculated apart, in the same functional on a k-mesh, and lined up by the potential at its inner atoms. They are the bulk material's, and lack a thin layer's confinement, though a monolayer's are those of the lone sheet. A crystal's have r²SCAN's shift from spin–orbit coupling, which nothing else has, and a glass's lie in the tails of its bands. Against 10 measured activation energies of H₂'s reaction with dangling bonds and of the H's loss, with zero-point terms, HSE06 was 0.35 eV off on average (16% of their size). That missed our marks, but beat predicting no change between like cases. The others' mean misses were: HISS 0.36 eV (17%), r²SCAN 0.39 eV (18%). At the Si and Ge of a channel, its barriers counted from H₂ in the gas were on average 0.33 eV too low (21%), and its energies to free an H atom 0.48 eV too high (18%). Some of the measured barriers count from H₂ dissolved in the oxide, which could move that first error by 0.1 eV (6%) either way. Those are all in Si, SiGe, SiC or SiO₂, and no other material's, passivant's or step's energy was checked. r²SCAN's anharmonic X–H stretches were on average 2.6% from 12 measured ones, some of them on free surfaces. That failed our check, as it did no better between like cases than predicting no change. Against 10 measured levels of dangling bonds at Si and SiC under SiO₂, HSE06 was 0.58 eV off on average (28% of the gap). That failed our check, as it did no better between like cases than predicting no change. On Si its +1/0 levels were on average 0.31 eV too low (28%), and its 0/−1 levels 0.13 eV too high (12%). On SiC those of a C adatom over a second-layer C, which may not be the measured centre, were 2.01 eV too high (62%). Against 46 measured levels of main-group defects in bulk crystals, placed in the middle of such stacks' channels, HSE06 gave a value for 43, and was 0.13 eV off on average (7% of the gap). That missed our marks, but beat predicting no change between like cases. Against 24 measured levels of transition metals placed likewise, HSE06 was 0.18 eV off on average (13% of the gap). That passed our check. Against 9 measured levels in insulators, which are less surely assigned, HSE06 gave a value for 7, and was 0.54 eV off on average (8% of the insulator's calculated gap), mostly too low. That missed our marks, but beat predicting no change between like cases. Against 36 measured valence offsets at insulators, HSE06 was 0.73 eV off on average (36% of their size), mostly too low. That missed our marks, but beat predicting no change between like cases. HSE06's isotropic hyperfine couplings were a median of 22% from 9 measured ones. That missed our marks, but beat predicting no change between like cases. For SiO₂ on relaxed Si₀.₂₅Ge₀.₇₅(001), the HSE06 barrier for electrons from Si₀.₂₅Ge₀.₇₅ into amorphous SiO₂, as a mean over its interfaces, is 0.81 eV (26%) under one laboratory's measurement. On SiO₂ on relaxed Si₀.₂₅Ge₀.₇₅(001): The alloy's order has two planes of pure Ge and two of half Ge in turn, which a trend with depth will follow."}], "members": [{"member": "25%: a dangling bond on Ge, backed by two Si and one Ge, with Si₀.₇₅Ge₀.₂₅", "note": "At mid-gap HSE06 has the charge −1 when bare, and 0 with the passivant. Bare: In r²SCAN the search found a lower electronic state for charge +1, whose energy is given without a relaxation of its own.", "HSE06": 3.24, "HISS": 3.34, "r²SCAN": 3.23}, {"member": "50%: a dangling bond on Ge, backed by two Si and one Ge, with Si₀.₅Ge₀.₅", "note": "At mid-gap HSE06 has the charge −1 when bare, and 0 with the passivant.", "HSE06": 3.1, "HISS": 3.34, "r²SCAN": 3.09}, {"member": "75%: a dangling bond on Ge, backed by two Si and one Ge, with Si₀.₂₅Ge₀.₇₅", "note": "At mid-gap HSE06 has the charge −1 when bare, and 0 with the passivant.", "HSE06": 3.05, "HISS": 3.26, "r²SCAN": 3.07}], "agreement": {"margin": 0.05, "all methods": {"on_each_member's_sign": {"agree": 3, "disagree": 0}, "on_each_pair's_order": {"agree": 1, "disagree": 0, "too_close_to_tell": 2}}, "HISS against HSE06": {"on_each_member's_sign": {"agree": 3, "disagree": 0}, "on_each_pair's_order": {"agree": 1, "disagree": 0, "too_close_to_tell": 2}, "mean_difference": 0.183, "mean_absolute_difference_as_percent_of_the_mean_size": 5.9, "mean_absolute_difference_in_changes_between_members_as_percent_of_their_mean_size": 73.7}, "r²SCAN against HSE06": {"on_each_member's_sign": {"agree": 3, "disagree": 0}, "on_each_pair's_order": {"agree": 2, "disagree": 0, "too_close_to_tell": 1}, "mean_difference": 0.0, "mean_absolute_difference_as_percent_of_the_mean_size": 0.4, "mean_absolute_difference_in_changes_between_members_as_percent_of_their_mean_size": 15.8}}}, {"quantity": "the energy that passivation takes up, in eV, with atoms exchanged with their elements and the Fermi level at mid-gap in the material that each member names", "methods_and_checks": [{"for": ["25%: a dangling bond on Ge, backed by two Si and one Ge, with Si₀.₇₅Ge₀.₂₅"], "about": "Plane-wave PAW DFT, with waves that fade out about a cutoff of 510 eV and end at 561, the one k-point (¼, ¼, ¼) and 0.01 eV of Gaussian smearing. The meta-GGA r²SCAN and the screened hybrid HSE06 each relaxed all the atoms, at a fixed lattice. The learned potential PET-MAD proposed the forms. Each defect is in its lowest held charge, and a group such as OH is whole unless a note says otherwise. A layer's band edges are calculated apart, in the same functional on a k-mesh, and lined up by the potential at its inner atoms. They are the bulk material's, and lack a thin layer's confinement, though a monolayer's are those of the lone sheet. A crystal's have r²SCAN's shift from spin–orbit coupling, which nothing else has, and a glass's lie in the tails of its bands. Against 10 measured activation energies of H₂'s reaction with dangling bonds and of the H's loss, with zero-point terms, HSE06 was 0.35 eV off on average (16% of their size). That missed our marks, but beat predicting no change between like cases. The others' mean misses were: HISS 0.36 eV (17%), r²SCAN 0.39 eV (18%). At the Si and Ge of a channel, its barriers counted from H₂ in the gas were on average 0.33 eV too low (21%), and its energies to free an H atom 0.48 eV too high (18%). Some of the measured barriers count from H₂ dissolved in the oxide, which could move that first error by 0.1 eV (6%) either way. Those are all in Si, SiGe, SiC or SiO₂, and no other material's, passivant's or step's energy was checked. r²SCAN's anharmonic X–H stretches were on average 2.6% from 12 measured ones, some of them on free surfaces. That failed our check, as it did no better between like cases than predicting no change. Against 10 measured levels of dangling bonds at Si and SiC under SiO₂, HSE06 was 0.58 eV off on average (28% of the gap). That failed our check, as it did no better between like cases than predicting no change. On Si its +1/0 levels were on average 0.31 eV too low (28%), and its 0/−1 levels 0.13 eV too high (12%). On SiC those of a C adatom over a second-layer C, which may not be the measured centre, were 2.01 eV too high (62%). Against 46 measured levels of main-group defects in bulk crystals, placed in the middle of such stacks' channels, HSE06 gave a value for 43, and was 0.13 eV off on average (7% of the gap). That missed our marks, but beat predicting no change between like cases. Against 24 measured levels of transition metals placed likewise, HSE06 was 0.18 eV off on average (13% of the gap). That passed our check. Against 9 measured levels in insulators, which are less surely assigned, HSE06 gave a value for 7, and was 0.54 eV off on average (8% of the insulator's calculated gap), mostly too low. That missed our marks, but beat predicting no change between like cases. Against 36 measured valence offsets at insulators, HSE06 was 0.73 eV off on average (36% of their size), mostly too low. That missed our marks, but beat predicting no change between like cases. HSE06's isotropic hyperfine couplings were a median of 22% from 9 measured ones. That missed our marks, but beat predicting no change between like cases. On SiO₂ on relaxed Si₀.₇₅Ge₀.₂₅(001): The alloy's order has two planes of pure Si and two of half Ge in turn, which a trend with depth will follow."}, {"for": ["50%: a dangling bond on Ge, backed by two Si and one Ge, with Si₀.₅Ge₀.₅"], "about": "Plane-wave PAW DFT, with waves that fade out about a cutoff of 510 eV and end at 561, the one k-point (¼, ¼, ¼) and 0.01 eV of Gaussian smearing. The meta-GGA r²SCAN and the screened hybrid HSE06 each relaxed all the atoms, at a fixed lattice. The learned potential PET-MAD proposed the forms. Each defect is in its lowest held charge, and a group such as OH is whole unless a note says otherwise. A layer's band edges are calculated apart, in the same functional on a k-mesh, and lined up by the potential at its inner atoms. They are the bulk material's, and lack a thin layer's confinement, though a monolayer's are those of the lone sheet. A crystal's have r²SCAN's shift from spin–orbit coupling, which nothing else has, and a glass's lie in the tails of its bands. Against 10 measured activation energies of H₂'s reaction with dangling bonds and of the H's loss, with zero-point terms, HSE06 was 0.35 eV off on average (16% of their size). That missed our marks, but beat predicting no change between like cases. The others' mean misses were: HISS 0.36 eV (17%), r²SCAN 0.39 eV (18%). At the Si and Ge of a channel, its barriers counted from H₂ in the gas were on average 0.33 eV too low (21%), and its energies to free an H atom 0.48 eV too high (18%). Some of the measured barriers count from H₂ dissolved in the oxide, which could move that first error by 0.1 eV (6%) either way. Those are all in Si, SiGe, SiC or SiO₂, and no other material's, passivant's or step's energy was checked. r²SCAN's anharmonic X–H stretches were on average 2.6% from 12 measured ones, some of them on free surfaces. That failed our check, as it did no better between like cases than predicting no change. Against 10 measured levels of dangling bonds at Si and SiC under SiO₂, HSE06 was 0.58 eV off on average (28% of the gap). That failed our check, as it did no better between like cases than predicting no change. On Si its +1/0 levels were on average 0.31 eV too low (28%), and its 0/−1 levels 0.13 eV too high (12%). On SiC those of a C adatom over a second-layer C, which may not be the measured centre, were 2.01 eV too high (62%). Against 46 measured levels of main-group defects in bulk crystals, placed in the middle of such stacks' channels, HSE06 gave a value for 43, and was 0.13 eV off on average (7% of the gap). That missed our marks, but beat predicting no change between like cases. Against 24 measured levels of transition metals placed likewise, HSE06 was 0.18 eV off on average (13% of the gap). That passed our check. Against 9 measured levels in insulators, which are less surely assigned, HSE06 gave a value for 7, and was 0.54 eV off on average (8% of the insulator's calculated gap), mostly too low. That missed our marks, but beat predicting no change between like cases. Against 36 measured valence offsets at insulators, HSE06 was 0.73 eV off on average (36% of their size), mostly too low. That missed our marks, but beat predicting no change between like cases. HSE06's isotropic hyperfine couplings were a median of 22% from 9 measured ones. That missed our marks, but beat predicting no change between like cases. For SiO₂ on relaxed Si₀.₅Ge₀.₅(001), the HSE06 barrier for electrons from Si₀.₅Ge₀.₅ into amorphous SiO₂, as a mean over its interfaces, is 0.82 eV (27%) under one laboratory's measurement. "}, {"for": ["75%: a dangling bond on Ge, backed by two Si and one Ge, with Si₀.₂₅Ge₀.₇₅"], "about": "Plane-wave PAW DFT, with waves that fade out about a cutoff of 510 eV and end at 561, the one k-point (¼, ¼, ¼) and 0.01 eV of Gaussian smearing. The meta-GGA r²SCAN and the screened hybrid HSE06 each relaxed all the atoms, at a fixed lattice. The learned potential PET-MAD proposed the forms. Each defect is in its lowest held charge, and a group such as OH is whole unless a note says otherwise. A layer's band edges are calculated apart, in the same functional on a k-mesh, and lined up by the potential at its inner atoms. They are the bulk material's, and lack a thin layer's confinement, though a monolayer's are those of the lone sheet. A crystal's have r²SCAN's shift from spin–orbit coupling, which nothing else has, and a glass's lie in the tails of its bands. Against 10 measured activation energies of H₂'s reaction with dangling bonds and of the H's loss, with zero-point terms, HSE06 was 0.35 eV off on average (16% of their size). That missed our marks, but beat predicting no change between like cases. The others' mean misses were: HISS 0.36 eV (17%), r²SCAN 0.39 eV (18%). At the Si and Ge of a channel, its barriers counted from H₂ in the gas were on average 0.33 eV too low (21%), and its energies to free an H atom 0.48 eV too high (18%). Some of the measured barriers count from H₂ dissolved in the oxide, which could move that first error by 0.1 eV (6%) either way. Those are all in Si, SiGe, SiC or SiO₂, and no other material's, passivant's or step's energy was checked. r²SCAN's anharmonic X–H stretches were on average 2.6% from 12 measured ones, some of them on free surfaces. That failed our check, as it did no better between like cases than predicting no change. Against 10 measured levels of dangling bonds at Si and SiC under SiO₂, HSE06 was 0.58 eV off on average (28% of the gap). That failed our check, as it did no better between like cases than predicting no change. On Si its +1/0 levels were on average 0.31 eV too low (28%), and its 0/−1 levels 0.13 eV too high (12%). On SiC those of a C adatom over a second-layer C, which may not be the measured centre, were 2.01 eV too high (62%). Against 46 measured levels of main-group defects in bulk crystals, placed in the middle of such stacks' channels, HSE06 gave a value for 43, and was 0.13 eV off on average (7% of the gap). That missed our marks, but beat predicting no change between like cases. Against 24 measured levels of transition metals placed likewise, HSE06 was 0.18 eV off on average (13% of the gap). That passed our check. Against 9 measured levels in insulators, which are less surely assigned, HSE06 gave a value for 7, and was 0.54 eV off on average (8% of the insulator's calculated gap), mostly too low. That missed our marks, but beat predicting no change between like cases. Against 36 measured valence offsets at insulators, HSE06 was 0.73 eV off on average (36% of their size), mostly too low. That missed our marks, but beat predicting no change between like cases. HSE06's isotropic hyperfine couplings were a median of 22% from 9 measured ones. That missed our marks, but beat predicting no change between like cases. For SiO₂ on relaxed Si₀.₂₅Ge₀.₇₅(001), the HSE06 barrier for electrons from Si₀.₂₅Ge₀.₇₅ into amorphous SiO₂, as a mean over its interfaces, is 0.81 eV (26%) under one laboratory's measurement. On SiO₂ on relaxed Si₀.₂₅Ge₀.₇₅(001): The alloy's order has two planes of pure Ge and two of half Ge in turn, which a trend with depth will follow."}], "members": [{"member": "25%: a dangling bond on Ge, backed by two Si and one Ge, with Si₀.₇₅Ge₀.₂₅", "note": "At mid-gap HSE06 has the charge −1 when bare, and 0 with the passivant. Bare: In r²SCAN the search found a lower electronic state for charge +1, whose energy is given without a relaxation of its own.", "HSE06": -0.98, "HISS": -1.08, "r²SCAN": -0.89}, {"member": "50%: a dangling bond on Ge, backed by two Si and one Ge, with Si₀.₅Ge₀.₅", "note": "At mid-gap HSE06 has the charge −1 when bare, and 0 with the passivant.", "HSE06": -0.84, "HISS": -1.07, "r²SCAN": -0.76}, {"member": "75%: a dangling bond on Ge, backed by two Si and one Ge, with Si₀.₂₅Ge₀.₇₅", "note": "At mid-gap HSE06 has the charge −1 when bare, and 0 with the passivant.", "HSE06": -0.79, "HISS": -1.0, "r²SCAN": -0.73}], "agreement": {"margin": 0.05, "all methods": {"on_each_member's_sign": {"agree": 3, "disagree": 0}, "on_each_pair's_order": {"agree": 1, "disagree": 0, "too_close_to_tell": 2}}, "HISS against HSE06": {"on_each_member's_sign": {"agree": 3, "disagree": 0}, "on_each_pair's_order": {"agree": 1, "disagree": 0, "too_close_to_tell": 2}, "mean_difference": -0.18, "mean_absolute_difference_as_percent_of_the_mean_size": 20.7, "mean_absolute_difference_in_changes_between_members_as_percent_of_their_mean_size": 68.4}, "r²SCAN against HSE06": {"on_each_member's_sign": {"agree": 3, "disagree": 0}, "on_each_pair's_order": {"agree": 2, "disagree": 0, "too_close_to_tell": 1}, "mean_difference": 0.0767, "mean_absolute_difference_as_percent_of_the_mean_size": 8.8, "mean_absolute_difference_in_changes_between_members_as_percent_of_their_mean_size": 15.8}}}]}